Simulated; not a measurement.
{"formula": "Ba6RhN2Br3", "space_group": "C2/m", "property": "electric field gradients and quadrupole couplings", "method": {"name": "r²SCAN+rVV10", "program": "dft", "known_error": "In our tests on 74 crystals, 83 quadrupole couplings of various elements lay typically 10% from the measured ones, and within 25% four times in five, though small ones can be far off."}, "notes": ["The gradients are for atoms at rest. Vzz is the tensor's principal value of largest size. A coupling is the size of eQVzz/h, for the isotope's tabulated quadrupole moment Q (Stone, IAEA, INDC(NDS)-0833, 2021). A site's number counts its element's sites in the structure's order.", "The remaining notes are on the crystal's structure and ground state.", "In our tests on compounds of Rh, Ir, Pd, Pt or Au with oxygen or a halogen, the gap in r²SCAN+rVV10 was typically 30 to 50% narrower than HSE06's, which may itself be too wide."], "caution": "Some of these results are doubtful; see the notes after them.", "structure": {"cell": {"a": 7.32, "b": 12.689, "c": 8.223, "beta": 107.34}, "sites": [["Ba", "4i", 0.2916, 0, 0.8109], ["Ba", "8j", 0.241, 0.1777, 0.1902], ["Rh", "2a", 0, 0, 0], ["N", "4g", 0, 0.3327, 0], ["Br", "2d", 0, 0.5, 0.5], ["Br", "4h", 0, 0.1621, 0.5]], "relaxed_in": "r²SCAN+rVV10", "starting_structure": "a calculated one from the Alexandria database"}, "values": {"sites": {"Ba1": {"Vzz_1e21_V_per_m2": 8.6, "asymmetry": 0.43, "isotope": "137Ba", "quadrupole_coupling_size_MHz": 49.1, "highest_NQR_line_MHz": 25.3}, "Ba2": {"Vzz_1e21_V_per_m2": 8.41, "asymmetry": 0.44, "isotope": "137Ba", "quadrupole_coupling_size_MHz": 48.0, "highest_NQR_line_MHz": 24.8}, "Rh": {"Vzz_1e21_V_per_m2": -2.22, "asymmetry": 0.01}, "N": {"Vzz_1e21_V_per_m2": 0.94, "asymmetry": 0.02, "isotope": "14N", "quadrupole_coupling_size_MHz": 0.465, "highest_NQR_line_MHz": 0.351}, "Br1": {"Vzz_1e21_V_per_m2": -3.53, "asymmetry": 0.98, "isotope": "79Br", "quadrupole_coupling_size_MHz": 26.4, "highest_NQR_line_MHz": 15.2}, "Br2": {"Vzz_1e21_V_per_m2": 3.48, "asymmetry": 0.46, "Vzz_axis": "at 42° to its shortest bond (to Ba)", "isotope": "79Br", "quadrupole_coupling_size_MHz": 26.0, "highest_NQR_line_MHz": 13.5}}}, "ground_state": {"method": "r²SCAN+rVV10", "program": "dft", "energy_above_hull_meV_per_atom": 0, "magnetic_order": "none"}, "notes_on_the_results": {"notes": ["By Löwdin's projections, Br1's p orbital along the axis of Vzz holds 1.82 electrons, and the two across it 1.79 each on average; Br2's p orbital along the axis of Vzz holds 1.77 electrons, and the two across it 1.82 each on average. These counts move charge from anions to cations, so they compare only between sites with like neighbours, and to about 0.03 electron. In our tests an imbalance of under 0.2 electron followed the gradient poorly.", "Where the asymmetry is near 1, Vzz's sign and axis say little."]}, "run_times": {"this_property": ["r²SCAN+rVV10 single point with electric field gradients (12 atoms, 108 k-points): 11 s on 16 vCPUs (Intel Xeon).", "r²SCAN+rVV10 single point (12 atoms, 108 k-points): 9 s on 16 vCPUs (AMD EPYC).", "Together these used 5.3 vCPU-minutes."]}}